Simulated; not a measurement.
{"film": "amorphous In–Ga–Zn oxide (In:Ga:Zn = 1:3:2)", "defect": "an oxygen vacancy", "method": "Plane-wave PAW DFT in VASP 6.6.1, with the potentials In_d, Ga_d_GW, Zn, O and H, at 450 eV, in a periodic amorphous cell of about 72 metal atoms, made self-consistent at the one k-point (¼, ¼, ¼). Each run begins with a rough one in PBEsol, which in a charged cell gives a BRMIX warning, as it starts from neutral atoms. Every run is a single point at a structure that r²SCAN relaxed in our DFT code, in a cell that a learned potential had quenched. A defect's structure is a minimum from a search about one site. It needn't be the lowest there, nor its charge the stable one. The cell has one defect for about 100 O, and a uniform background cancels any charge. Its O are matched to the perfect film's by the least movement, which also names any vacant site, and a distance from the defect is from the nearest of that site and its H. r²SCAN and LAK are meta-GGAs, and HSE06 is a screened hybrid. A shift is a core electron's binding energy, as XPS sees it, less its element's mean in the perfect cell. An initial-state shift has no hole, and is that of the depth of r²SCAN's 1s level, for the metals too. A shift with the hole comes from the cost in total energy of taking an electron from one atom's O 1s, In 3d, Ga 2p or Zn 2p shell and out of the cell, while the valence electrons relax, without spin, and the atoms and the other core electrons are held. That cost less the 1s level's depth is set against its mean over eight O, or two atoms of that metal, drawn at random from the perfect cell, and the difference is added to the initial-state shift. A defect's cell is aligned with the perfect one on the levels of the half of the atoms that lie furthest from the defect. The atoms described are any hydroxyl's O, the nearest metal to any H on metal and, where electrons are trapped, the nearby metal or pair of metals whose spheres gain most s electrons in r²SCAN. Beside an H, those must also match the metals that hold the electrons in our DFT code. If that leaves no O or no metal, the most changed one is added, which is that within 4 Å whose 1s level the defect moves most, up or down. In, Ga and Zn count as bonded to O within 2.65, 2.35 and 2.5 Å, and to H within 2.45, 2.2 and 2.25, and H to O within 1.3.", "film's_making": "The film is modelled by 8 cubic, periodic and stoichiometric cells of 168 atoms, with no surface and no hydrogen of their own. A learned potential cooled each from a melt, at 10 K/ps from 1,900 to 700 K, at no pressure. r²SCAN relaxed the cells to zero pressure, though a cube keeps a shear stress of about 1 GPa, and aged them: it put a vacancy (neutral, and +2) or a proton at each O, or a hydride beside each metal atom, relaxed, undid that and relaxed again, and kept any form that was over 0.04 eV lower with no O–O or metal–metal bond. A wider search can still find lower ones. A sputtered or ALD film isn't made so, and its structure may differ.", "known_errors": "An initial-state shift can have the wrong sign beside a defect: in our first 450 or so defects, r²SCAN's hole added 0.4 to 1.0 eV at a hydroxyl, and took 0.3 to 1.0 eV from a metal with trapped electrons, 0.2 ± 0.1 from a hydride's metal and 0.1 ± 0.2 from an O beside a vacancy. Beside a charged defect that was alone, with no free carriers, the shifts would be roughly 0.2 eV higher for each positive charge and lower for each negative one, which can be 100% of them, and that isn't added. The few drawn atoms leave the zero of the shifts with a hole unsure by about 0.04 eV, or 8% of a shift of 0.5 eV. In five defects' cells, a cutoff of 600 eV or four k-points moved r²SCAN's shifts by at most 0.01 eV, or 2% of their mean size. Between gases, such shifts were within about 5% of those of PySCF with all electrons, though each metal had only two or three gases. No larger cell was tried, and no second code has repeated a film.", "lab_check": "Against hydroxyls' measured O 1s shifts in eight crystalline hydroxides and oxyhydroxides, r²SCAN's were 14% (0.16 eV) off on average, mostly too small, which passes our bar of 25%. LAK's and HSE06's were 12% off. In amorphous InGaZnO₄, ZnGa₂O₄ and ZnAl₂O₄, seven separations of O 1s from a metal's line, less the same in that metal's own oxide, were 92% (0.23 eV) off in r²SCAN, which misses that bar, though the sources themselves scatter by 0.1 to 0.3 eV. The shifts of metal–metal bonds in GaSe and InSe had the right sign and were 33% too small, but are too few for a test. No shift at a vacancy or a hydride was checked.", "series": "XPS shifts: oxygen vacancies in amorphous In–Ga–Zn oxide (In:Ga:Zn = 1:3:2)", "cell": {"name": "cell 4, site 157", "atoms_with_no_defect": "In12 Ga36 Zn24 O96", "side_Å": 12.92, "film's_density_g/cm³": 5.48}, "charge": "+2", "metals_about_the_vacant_site_in_the_perfect_film": "GaZn2", "atoms_within_4_Å_of_the_defect_or_described_below,_by_their_numbers_in_this_cell,_xyz_in_Å": "the vacant site: 0.00 0.00 0.00; O 76: -1.37 1.75 0.69; Zn 63: -0.41 1.07 2.11; Zn 51: -2.28 1.03 -0.76; Ga 34: 1.62 -1.07 -1.99; O 164: 0.05 -1.98 -2.24; O 99: 2.21 -1.99 -0.44; O 98: 0.01 2.17 -2.09; O 118: -2.17 0.02 -2.40; O 111: 2.48 0.52 -2.14; O 140: 2.21 2.52 -0.08; Ga 27: -1.74 -1.76 -2.26; Ga 12: 1.79 2.18 -1.85; O 81: -0.40 -0.29 3.42; Ga 45: 3.00 -1.60 1.25; O 103: -2.63 -2.43 -0.78; O 139: 0.85 2.51 2.54; O 115: 1.79 -2.02 2.59; Zn 65: -0.89 1.11 -3.48; O 75: -3.80 0.03 0.10; O 82: -2.52 -1.94 2.10; Zn 67: 0.99 3.61 0.95", "atoms": [{"line": "O 1s of atom 164", "is": "the most changed O within 4 Å", "neighbours_(and_how_many_O_each_metal_has)": "Ga at 1.80 Å (4 O), Ga at 1.83 Å (4 O), Ga at 2.34 Å (5 O)", "from_the_defect_Å": 2.99, "in_the_perfect_film": "Ga at 1.85 Å (4 O), Ga at 1.89 Å (4 O), Ga at 1.96 Å (5 O)", "moved_from_there_Å": 0.2, "initial-state_shift_in_r²SCAN_eV": 0.0, "of_which_the_change_from_the_perfect_film_eV": -0.56, "shift_with_the_hole_eV": {"r²SCAN": 0.0, "LAK": 0.02, "HSE06": 0.01}}, {"line": "Zn 2p of atom 63", "is": "the most changed metal within 4 Å", "neighbours": "O at 1.84, 1.89 and 1.95 Å; nearest metal Ga at 2.91 Å", "from_the_defect_Å": 2.4, "in_the_perfect_film": "O at 1.96, 1.97, 1.98 and 2.03 Å; nearest metal Zn at 2.83 Å", "moved_from_there_Å": 0.45, "initial-state_shift_in_r²SCAN_eV": 0.59, "of_which_the_change_from_the_perfect_film_eV": 0.7, "shift_with_the_hole_eV": {"r²SCAN": 0.36, "LAK": 0.31, "HSE06": 0.37}}], "other_atoms_within_4_Å": {"columns": "the atom (and its neighbours), its distance from the defect in Å, its initial-state shift in r²SCAN, and the change in that from the perfect film, in eV", "rows": ["O 76 (Zn3, was GaZn3) 2.33 -0.53 -0.11", "Zn 51 (4 O) 2.62 0.29 0.17", "Ga 34 (4 O) 2.78 0.60 0.51", "O 99 (Ga3) 3.01 0.74 0.16", "O 98 (Ga2Zn) 3.01 0.28 -0.07", "O 118 (GaZn3) 3.24 0.52 -0.03", "O 111 (Ga2Zn) 3.32 0.33 0.15", "O 140 (Ga2Zn) 3.35 0.32 -0.10", "Ga 27 (4 O) 3.35 0.14 -0.33", "Ga 12 (4 O) 3.38 -0.03 -0.12", "O 81 (Ga2Zn) 3.45 0.33 0.32", "Ga 45 (4 O) 3.62 0.21 0.08", "O 103 (Ga2Zn) 3.66 0.54 -0.09", "O 139 (GaZn2) 3.67 -0.18 -0.04", "O 115 (Ga2Zn) 3.74 0.35 0.08", "Zn 65 (4 O) 3.76 0.10 -0.06", "O 75 (Ga2Zn) 3.80 0.15 0.25", "O 82 (Ga3) 3.81 0.29 0.06", "Zn 67 (4 O) 3.87 0.11 -0.17"]}, "initial-state_shifts_in_r²SCAN_of_the_cell's_95_O": {"mean_change_from_the_perfect_film_of_the_13_within_4_Å_eV": 0.0, "greatest_eV": {"here": 1.0, "at_the_same_sites_in_the_perfect_film": 0.98}, "number_over_+0.8_eV": {"here": 3, "at_the_same_sites_in_the_perfect_film": 1}}, "rough_addition_to_the_shifts_beside_the_defect_if_it_were_alone,_with_no_background_or_free_carriers,_as_a_point_charge_in_the_film's_calculated_static_permittivity_eV": 0.46, "mean_seconds_for_one_hole_on_16_vCPUs,_with_the_last_two_starting_from_r²SCAN's_orbitals": {"the start in PBEsol": 234, "r²SCAN": 388, "LAK": 340, "HSE06": 2266}, "run_times": ["r²SCAN ground state, with core levels and field gradients, in VASP, 2 runs (167 to 168 atoms): 741 to 820 s each on 16 vCPUs (Intel Xeon).", "single points with a core hole in r²SCAN, then LAK, then HSE06, in VASP, 2 runs (167 atoms): 2,859 to 3,601 s each on 16 vCPUs (Intel Xeon).", "LAK ground state, with core levels and field gradients, in VASP (167 atoms): 462 s on 16 vCPUs (AMD EPYC).", "HSE06 ground state, with core levels and field gradients, in VASP (167 atoms): 2,898 s on 16 vCPUs (Intel Xeon)."]}